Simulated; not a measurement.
{"material": "amorphous Sc₂O₃ on Si₃Ge", "family": "amorphous insulators on silicon, germanium and other cubic channels", "design": {"channel": "Si3Ge", "host": "Sc", "guest": null, "share": 0.4, "nitrogen": 0}, "what": "one periodic stack of amorphous Sc₂O₃ and Si₃Ge(001), with two interfaces", "formula": "Sc48Ge24O88Si64", "method": "A stack is periodic, with two abrupt interfaces on Si₃Ge(001), and has no native oxide, interlayer, hydrogen or fixed charge. The insulator has just enough extra anions to take the electrons of the faces' cut bonds. The channel is an unstrained, ordered cell of eight atoms, and not a random alloy. The insulator was melted and quenched between the faces by the learned potential PET-MAD, with every mass set to 25 u, under restraints that keep the channel whole, its back bonds free of anions, the anions apart and the film unpolarised. Then r²SCAN relaxed it for up to about eight steps at one k-point, with the channel's inner planes held, and lined up the two sides by the potentials at their atoms. The insulator's edges are medians over 6 cells of the glass alone, which PET-MAD quenched and r²SCAN relaxed. They are from PBE0 with 1/ε∞ of exact exchange, in one snapshot of PET-MAD's zero-point and 300 K vibrations. The channel's edges are HSE06's at r²SCAN's lattice, with the valence edge raised as spin–orbit coupling raises r²SCAN's. The code is our DFT code, but for the channel's lattice and spin–orbit shift and the glass's ε∞, which are VASP's.", "check_against_measurements": {"summary": "This method failed its check, against internal photoemission from one group on 12 channels and photoemission from seven groups on silicon. Between channels, a change in the insulator's conduction edge over the channel's valence edge was 0.68 eV off (root mean square), where 0.5 was allowed and predicting no change gives 0.70. A change of insulator was 0.69 eV off for electrons, against 0.64, and 0.87 for holes, against 0.92. Without silica, both were about twice as far off as predicting no change. Against internal photoemission, the conduction edges of insulators other than silica lay 0.5 eV too low on silicon, on average, and 0.5 eV too high on germanium. Barriers for holes were 0.7 eV too high on average, and Al₂O₃'s and HfO₂'s on silicon 0.9 to 2.3 eV too high. Nine of the alloy channels weren't compared, SiGe among them. The channel's gap, which the barrier for electrons subtracts, is unchecked, as are the density, the permittivity and the bonds.", "properties": {}}, "caveats": ["The potential feels no long-range field, and it sets where the ions near the interface end up, and so the interface's dipole. Melting eight pairs again in r²SCAN moved their mean barriers by up to 0.7 eV, and the standard errors leave that out.", "A stack has a gap if r²SCAN gives it over 0.3 eV at its one k-point. The others are averaged in, and the mean is unsound if they are the majority.", "By our own rule, a cell is partly crystallised if its cations' strongest Bragg peak is over half a perfect crystal's. Glassy ones have 0.15 to 0.4 of it, and some lie between.", "The hybrid's gaps of these glasses can miss those of real films by about 2 eV either way. Silica's is 9.9 eV against a measured 8.9 (Afanas'ev and Stesmans, 2000)."], "against_photoemission": "This very pair wasn't compared. In the check's Sc₂O₃ on Si, the insulator's conduction edge over the channel's valence edge is 0.33 eV below one group's measured value, and the barrier for holes is 0.51 eV above what follows from that group's gap of the insulator. This design may miss by another amount.", "this_stack": {"electron_barrier_ev": 2.165, "hole_barrier_ev": 2.697, "r2scan_gap_at_one_k_point_ev": 0.048}, "mean_of_all_stacks": {"electron_barrier_ev": 1.84, "hole_barrier_ev": 3.022, "percent_with_a_gap": 90.0}, "partly_crystallised": false, "strongest_bragg_peak_of_the_cations": 0.274, "mean_atom_of_the_channel_faces": {"bonds_to_insulator_anions": 1.938, "bonds_to_insulator_cations": 0.0, "bonds_along_the_face": 0.0, "share_with_under_four_bonds": 0.062}, "largest_force_left_ev_angstrom": 0.181, "quench_ps": 13.8, "structure_from_learned_potential": {"lattice_angstrom": [[10.99, 0.0, 0.0], [0.0, 10.99, 0.0], [0.0, 0.0, 30.086]], "sites_fractional": [["Si", 0.9556, 0.9849, 0.4667], ["Si", 0.2777, 0.2769, 0.468], ["Si", 0.0151, 0.5296, 0.4641], ["Si", 0.2415, 0.7141, 0.4709], ["Si", 0.524, 0.0237, 0.4602], ["Si", 0.7275, 0.2259, 0.4544], ["Si", 0.4935, 0.471, 0.4609], ["Si", 0.7764, 0.7602, 0.4537], ["Ge", 0.1233, 0.3739, 0.4203], ["Si", 0.3791, 0.1346, 0.417], ["Ge", 0.1255, 0.874, 0.4252], ["Si", 0.3797, 0.6211, 0.4177], ["Ge", 0.622, 0.3683, 0.4097], ["Si", 0.8713, 0.1179, 0.4114], ["Ge", 0.6236, 0.8737, 0.4138], ["Si", 0.892, 0.6303, 0.4095], ["Si", 0.0012, 0.2493, 0.3689], ["Ge", 0.2488, 0.0018, 0.3717], ["Si", 0.0106, 0.7592, 0.3666], ["Ge", 0.2498, 0.4987, 0.3689], ["Si", 0.4954, 0.2468, 0.3647], ["Ge", 0.7475, 0.9971, 0.3643], ["Si", 0.4975, 0.7467, 0.3681], ["Ge", 0.7541, 0.5033, 0.3665], ["Si", 0.1236, 0.1264, 0.3196], ["Si", 0.3764, 0.3736, 0.3196], ["Si", 0.1236, 0.6264, 0.3196], ["Si", 0.3764, 0.8736, 0.3196], ["Si", 0.6236, 0.1264, 0.3196], ["Si", 0.8764, 0.3736, 0.3196], ["Si", 0.6236, 0.6264, 0.3196], ["Si", 0.8764, 0.8736, 0.3196], ["Si", 0.9986, 0.0014, 0.275], ["Si", 0.2514, 0.2486, 0.275], ["Si", 0.9986, 0.5014, 0.275], ["Si", 0.2514, 0.7486, 0.275], ["Si", 0.4986, 0.0014, 0.275], ["Si", 0.7514, 0.2486, 0.275], ["Si", 0.4986, 0.5014, 0.275], ["Si", 0.7514, 0.7486, 0.275], ["Ge", 0.1236, 0.3736, 0.2293], ["Si", 0.3764, 0.1264, 0.2293], ["Ge", 0.1236, 0.8736, 0.2293], ["Si", 0.3764, 0.6264, 0.2293], ["Ge", 0.6236, 0.3736, 0.2293], ["Si", 0.8764, 0.1264, 0.2293], ["Ge", 0.6236, 0.8736, 0.2293], ["Si", 0.8764, 0.6264, 0.2293], ["Si", 0.9986, 0.2486, 0.1826], ["Ge", 0.2514, 0.0014, 0.1826], ["Si", 0.9986, 0.7486, 0.1826], ["Ge", 0.2514, 0.5014, 0.1826], ["Si", 0.4986, 0.2486, 0.1826], ["Ge", 0.7514, 0.0014, 0.1826], ["Si", 0.4986, 0.7486, 0.1826], ["Ge", 0.7514, 0.5014, 0.1826], ["Si", 0.1236, 0.1264, 0.137], ["Si", 0.3764, 0.3736, 0.137], ["Si", 0.1236, 0.6264, 0.137], ["Si", 0.3764, 0.8736, 0.137], ["Si", 0.6236, 0.1264, 0.137], ["Si", 0.8764, 0.3736, 0.137], ["Si", 0.6236, 0.6264, 0.137], ["Si", 0.8764, 0.8736, 0.137], ["Si", 0.0027, 0.9961, 0.0932], ["Si", 0.2493, 0.2531, 0.0922], ["Si", 0.9985, 0.5019, 0.0894], ["Si", 0.2522, 0.7468, 0.0923], ["Si", 0.5006, 0.0015, 0.0904], ["Si", 0.7525, 0.2484, 0.09], ["Si", 0.5074, 0.495, 0.0903], ["Si", 0.749, 0.7532, 0.0925], ["Ge", 0.1223, 0.3702, 0.0427], ["Si", 0.3813, 0.1384, 0.0472], ["Ge", 0.1232, 0.867, 0.0463], ["Si", 0.3871, 0.6322, 0.0486], ["Ge", 0.6295, 0.3658, 0.0379], ["Si", 0.8786, 0.1165, 0.0484], ["Ge", 0.6325, 0.8811, 0.0438], ["Si", 0.8755, 0.6369, 0.0461], ["Si", 0.0128, 0.218, 0.9999], ["Ge", 0.2373, 0.0205, 0.0051], ["Si", 0.9821, 0.7698, 0.9965], ["Ge", 0.2827, 0.4873, 0.0013], ["Si", 0.4809, 0.2568, 0.9901], ["Ge", 0.769, 0.9967, 0.9917], ["Si", 0.5148, 0.7456, 0.9983], ["Ge", 0.7321, 0.5388, 0.9951], ["O", 0.6363, 0.8382, 0.5748], ["O", 0.1327, 0.2184, 0.7434], ["Sc", 0.9571, 0.2604, 0.8916], ["Sc", 0.7137, 0.1383, 0.7047], ["O", 0.3847, 0.1306, 0.7003], ["O", 0.733, 0.6778, 0.4959], ["O", 0.2806, 0.9063, 0.6918], ["O", 0.6305, 0.1237, 0.4743], ["Sc", 0.2058, 0.921, 0.6296], ["O", 0.0454, 0.7072, 0.9537], ["O", 0.9856, 0.0593, 0.8772], ["Sc", 0.0634, 0.8095, 0.8278], ["O", 0.339, 0.6385, 0.871], ["O", 0.1196, 0.0581, 0.6032], ["O", 0.7813, 0.2959, 0.4977], ["O", 0.0616, 0.0043, 0.6897], ["O", 0.1426, 0.0195, 0.7965], ["O", 0.6389, 0.3012, 0.6699], ["O", 0.5856, 0.5781, 0.6769], ["Sc", 0.6559, 0.2358, 0.6093], ["Sc", 0.8077, 0.0075, 0.8892], ["O", 0.2843, 0.9831, 0.951], ["Sc", 0.4677, 0.9379, 0.7015], ["O", 0.5052, 0.1607, 0.9502], ["Sc", 0.4261, 0.5651, 0.7201], ["O", 0.6019, 0.5337, 0.7561], ["O", 0.4187, 0.3568, 0.8693], ["Sc", 0.2316, 0.7394, 0.7193], ["O", 0.4521, 0.8683, 0.8517], ["O", 0.6153, 0.8233, 0.6682], ["O", 0.7999, 0.571, 0.943], ["O", 0.7731, 0.1908, 0.891], ["Sc", 0.9559, 0.5779, 0.7239], ["Sc", 0.2296, 0.5922, 0.8136], ["O", 0.8974, 0.8045, 0.8657], ["O", 0.0966, 0.6446, 0.8668], ["O", 0.1454, 0.2389, 0.8912], ["O", 0.6042, 0.022, 0.7406], ["O", 0.8675, 0.4307, 0.7562], ["O", 0.3701, 0.2938, 0.7843], ["O", 0.5629, 0.1462, 0.8246], ["O", 0.1149, 0.1174, 0.9821], ["O", 0.043, 0.524, 0.6203], ["O", 0.7805, 0.0247, 0.8239], ["Sc", 0.7587, 0.4894, 0.5279], ["Sc", 0.4515, 0.9634, 0.9133], ["O", 0.2308, 0.2266, 0.5148], ["O", 0.1309, 0.7733, 0.6041], ["Sc", 0.8797, 0.2029, 0.5453], ["O", 0.3224, 0.0828, 0.8681], ["O", 0.596, 0.0803, 0.6461], ["Sc", 0.9075, 0.4035, 0.6274], ["O", 0.4771, 0.636, 0.5812], ["Sc", 0.9305, 0.882, 0.7148], ["Sc", 0.6028, 0.9639, 0.8205], ["Sc", 0.5923, 0.2294, 0.8914], ["O", 0.1809, 0.8742, 0.8772], ["Sc", 0.2121, 0.057, 0.7314], ["Sc", 0.7095, 0.9466, 0.6274], ["O", 0.8616, 0.8664, 0.4828], ["Sc", 0.1635, 0.0578, 0.9034], ["O", 0.9349, 0.2618, 0.8205], ["Sc", 0.2969, 0.9378, 0.8224], ["O", 0.2784, 0.4946, 0.5843], ["O", 0.9649, 0.0709, 0.5099], ["O", 0.4111, 0.5524, 0.7969], ["O", 0.8377, 0.5193, 0.6736], ["Sc", 0.2742, 0.2692, 0.8467], ["Sc", 0.7449, 0.2162, 0.8072], ["Sc", 0.9297, 0.6406, 0.8982], ["Sc", 0.4788, 0.1572, 0.7623], ["O", 0.2417, 0.5714, 0.7445], ["O", 0.9305, 0.5005, 0.5063], ["Sc", 0.7914, 0.7767, 0.5509], ["O", 0.6005, 0.3877, 0.9278], ["O", 0.1593, 0.4168, 0.8123], ["Sc", 0.9676, 0.073, 0.8047], ["Sc", 0.4607, 0.829, 0.5474], ["O", 0.8234, 0.9993, 0.6774], ["Sc", 0.8224, 0.7384, 0.8042], ["O", 0.3801, 0.3863, 0.4837], ["O", 0.8524, 0.1482, 0.7524], ["O", 0.8151, 0.5901, 0.8426], ["O", 0.8932, 0.2494, 0.6704], ["O", 0.7996, 0.1025, 0.5928], ["O", 0.128, 0.6188, 0.4803], ["Sc", 0.4174, 0.2655, 0.6575], ["Sc", 0.633, 0.7184, 0.7266], ["O", 0.2506, 0.2814, 0.631], ["Sc", 0.9665, 0.2866, 0.7307], ["O", 0.5917, 0.6236, 0.985], ["O", 0.5728, 0.582, 0.8751], ["Sc", 0.2036, 0.4608, 0.6486], ["O", 0.4616, 0.8163, 0.956], ["O", 0.9422, 0.2746, 0.9595], ["O", 0.7612, 0.6131, 0.5802], ["O", 0.8863, 0.8738, 0.9815], ["O", 0.9302, 0.4406, 0.8848], ["O", 0.5698, 0.489, 0.5076], ["Sc", 0.2888, 0.6754, 0.5956], ["Sc", 0.9603, 0.0967, 0.64], ["Sc", 0.4359, 0.4549, 0.5587], ["O", 0.6402, 0.7824, 0.7979], ["O", 0.8155, 0.7258, 0.7331], ["O", 0.2211, 0.7768, 0.7911], ["O", 0.6209, 0.9903, 0.8914], ["O", 0.9991, 0.6334, 0.7877], ["O", 0.2876, 0.6326, 0.6621], ["Sc", 0.6178, 0.6719, 0.6213], ["O", 0.669, 0.3592, 0.8404], ["Sc", 0.4443, 0.4933, 0.9116], ["O", 0.3805, 0.9986, 0.7685], ["Sc", 0.493, 0.6894, 0.8327], ["Sc", 0.7223, 0.4781, 0.8878], ["Sc", 0.2134, 0.7088, 0.9113], ["Sc", 0.9876, 0.6957, 0.6282], ["Sc", 0.6983, 0.4395, 0.7104], ["O", 0.4433, 0.7521, 0.7291], ["O", 0.0794, 0.4297, 0.7045], ["O", 0.3114, 0.7359, 0.5178], ["O", 0.7763, 0.359, 0.5807], ["Sc", 0.9557, 0.4629, 0.8188], ["O", 0.3596, 0.8616, 0.5995], ["O", 0.6301, 0.2798, 0.7548], ["O", 0.3896, 0.3721, 0.9782], ["Sc", 0.5236, 0.4068, 0.8032], ["O", 0.4946, 0.3139, 0.594], ["O", 0.3585, 0.4022, 0.6961], ["O", 0.9469, 0.8885, 0.7806], ["Sc", 0.2261, 0.3783, 0.7481], ["O", 0.283, 0.5629, 0.9496], ["O", 0.0412, 0.7344, 0.6933], ["O", 0.8669, 0.8264, 0.6093], ["O", 0.473, 0.9607, 0.5043], ["Sc", 0.1719, 0.2139, 0.5775], ["O", 0.0022, 0.2638, 0.5888]]}, "structure_after_r2scan": {"lattice_angstrom": [[10.99, 0.0, 0.0], [0.0, 10.99, 0.0], [0.0, 0.0, 30.086]], "sites_fractional": [["Si", 0.9541, 0.9927, 0.4652], ["Si", 0.2797, 0.2712, 0.4646], ["Si", 0.0118, 0.5321, 0.4612], ["Si", 0.2388, 0.716, 0.4674], ["Si", 0.5218, 0.0233, 0.4586], ["Si", 0.7245, 0.2291, 0.4536], ["Si", 0.4929, 0.4703, 0.4607], ["Si", 0.7762, 0.7639, 0.4546], ["Ge", 0.1213, 0.3723, 0.4198], ["Si", 0.3791, 0.1324, 0.4142], ["Ge", 0.1245, 0.8786, 0.4244], ["Si", 0.3802, 0.6212, 0.4169], ["Ge", 0.6218, 0.372, 0.4088], ["Si", 0.8701, 0.1226, 0.4103], ["Ge", 0.6226, 0.8723, 0.4134], ["Si", 0.8877, 0.6333, 0.4085], ["Si", 0.0009, 0.2498, 0.368], ["Ge", 0.249, 0.0012, 0.3701], ["Si", 0.01, 0.7602, 0.3666], ["Ge", 0.2498, 0.498, 0.3689], ["Si", 0.4966, 0.2477, 0.3643], ["Ge", 0.7477, 0.9975, 0.3646], ["Si", 0.4971, 0.7461, 0.3675], ["Ge", 0.7542, 0.5044, 0.3658], ["Si", 0.1236, 0.1264, 0.3196], ["Si", 0.3764, 0.3736, 0.3196], ["Si", 0.1236, 0.6264, 0.3196], ["Si", 0.3764, 0.8736, 0.3196], ["Si", 0.6236, 0.1264, 0.3196], ["Si", 0.8764, 0.3736, 0.3196], ["Si", 0.6236, 0.6264, 0.3196], ["Si", 0.8764, 0.8736, 0.3196], ["Si", 0.9986, 0.0014, 0.275], ["Si", 0.2514, 0.2486, 0.275], ["Si", 0.9986, 0.5014, 0.275], ["Si", 0.2514, 0.7486, 0.275], ["Si", 0.4986, 0.0014, 0.275], ["Si", 0.7514, 0.2486, 0.275], ["Si", 0.4986, 0.5014, 0.275], ["Si", 0.7514, 0.7486, 0.275], ["Ge", 0.1236, 0.3736, 0.2293], ["Si", 0.3764, 0.1264, 0.2293], ["Ge", 0.1236, 0.8736, 0.2293], ["Si", 0.3764, 0.6264, 0.2293], ["Ge", 0.6236, 0.3736, 0.2293], ["Si", 0.8764, 0.1264, 0.2293], ["Ge", 0.6236, 0.8736, 0.2293], ["Si", 0.8764, 0.6264, 0.2293], ["Si", 0.9986, 0.2486, 0.1826], ["Ge", 0.2514, 0.0014, 0.1826], ["Si", 0.9986, 0.7486, 0.1826], ["Ge", 0.2514, 0.5014, 0.1826], ["Si", 0.4986, 0.2486, 0.1826], ["Ge", 0.7514, 0.0014, 0.1826], ["Si", 0.4986, 0.7486, 0.1826], ["Ge", 0.7514, 0.5014, 0.1826], ["Si", 0.1236, 0.1264, 0.137], ["Si", 0.3764, 0.3736, 0.137], ["Si", 0.1236, 0.6264, 0.137], ["Si", 0.3764, 0.8736, 0.137], ["Si", 0.6236, 0.1264, 0.137], ["Si", 0.8764, 0.3736, 0.137], ["Si", 0.6236, 0.6264, 0.137], ["Si", 0.8764, 0.8736, 0.137], ["Si", 0.0048, 0.9928, 0.0929], ["Si", 0.2467, 0.2541, 0.0918], ["Si", 0.9974, 0.5022, 0.0888], ["Si", 0.2494, 0.7472, 0.0917], ["Si", 0.4981, 0.002, 0.0908], ["Si", 0.7506, 0.2493, 0.0898], ["Si", 0.5073, 0.4932, 0.0903], ["Si", 0.7498, 0.7513, 0.0921], ["Ge", 0.1174, 0.3685, 0.0409], ["Si", 0.3748, 0.1345, 0.0471], ["Ge", 0.1214, 0.8653, 0.0425], ["Si", 0.3787, 0.6233, 0.0494], ["Ge", 0.6267, 0.3643, 0.0361], ["Si", 0.8814, 0.1189, 0.05], ["Ge", 0.6191, 0.8709, 0.0443], ["Si", 0.8717, 0.6345, 0.0438], ["Si", 0.0091, 0.2149, 0.9989], ["Ge", 0.2352, 0.0208, 0.0016], ["Si", 0.973, 0.7692, 0.9942], ["Ge", 0.2767, 0.483, 0.0005], ["Si", 0.4724, 0.2537, 0.9921], ["Ge", 0.7676, 0.9884, 0.0005], ["Si", 0.5027, 0.7305, 0.9999], ["Ge", 0.7267, 0.5366, 0.9936], ["O", 0.6264, 0.8522, 0.5746], ["O", 0.1128, 0.2044, 0.7448], ["Sc", 0.9325, 0.2496, 0.8927], ["Sc", 0.6854, 0.1311, 0.7128], ["O", 0.3622, 0.1195, 0.7012], ["O", 0.7343, 0.6895, 0.4985], ["O", 0.2552, 0.8943, 0.6891], ["O", 0.6284, 0.1239, 0.471], ["Sc", 0.1766, 0.9119, 0.6276], ["O", 0.0302, 0.7045, 0.9503], ["O", 0.9723, 0.0497, 0.8754], ["Sc", 0.0446, 0.8019, 0.8235], ["O", 0.3186, 0.6244, 0.8665], ["O", 0.0947, 0.0518, 0.5998], ["O", 0.7752, 0.3007, 0.4967], ["O", 0.0377, 0.9876, 0.6876], ["O", 0.1117, 0.9875, 0.7929], ["O", 0.6967, 0.3169, 0.6813], ["O", 0.5922, 0.6021, 0.6782], ["Sc", 0.6755, 0.2651, 0.6194], ["Sc", 0.8034, 0.9825, 0.8897], ["O", 0.2852, 0.9886, 0.9466], ["Sc", 0.4319, 0.9427, 0.7013], ["O", 0.5016, 0.1596, 0.9516], ["Sc", 0.4366, 0.5516, 0.7165], ["O", 0.5847, 0.4971, 0.7532], ["O", 0.3983, 0.3454, 0.869], ["Sc", 0.2292, 0.7268, 0.7176], ["O", 0.4317, 0.8585, 0.8525], ["O", 0.5766, 0.8445, 0.6634], ["O", 0.7841, 0.5658, 0.9393], ["O", 0.7506, 0.1689, 0.8911], ["Sc", 0.9953, 0.5606, 0.7221], ["Sc", 0.199, 0.5805, 0.8102], ["O", 0.8816, 0.793, 0.8626], ["O", 0.0801, 0.6328, 0.8646], ["O", 0.1204, 0.2362, 0.8916], ["O", 0.5773, 0.9858, 0.7426], ["O", 0.876, 0.4264, 0.7493], ["O", 0.3498, 0.2823, 0.7843], ["O", 0.5391, 0.115, 0.8329], ["O", 0.1087, 0.1139, 0.979], ["O", 0.061, 0.5278, 0.6152], ["O", 0.7676, 0.0099, 0.8247], ["Sc", 0.7629, 0.5042, 0.5308], ["Sc", 0.4514, 0.9335, 0.916], ["O", 0.2361, 0.2107, 0.5099], ["O", 0.1086, 0.764, 0.6018], ["Sc", 0.8725, 0.2132, 0.5448], ["O", 0.2811, 0.087, 0.8566], ["O", 0.577, 0.1167, 0.65], ["Sc", 0.9406, 0.3949, 0.6269], ["O", 0.474, 0.6484, 0.5809], ["Sc", 0.9074, 0.8649, 0.7125], ["Sc", 0.5943, 0.9387, 0.8268], ["Sc", 0.5733, 0.2295, 0.8933], ["O", 0.1632, 0.8644, 0.8758], ["Sc", 0.1832, 0.0393, 0.7311], ["Sc", 0.6774, 0.9714, 0.6271], ["O", 0.8612, 0.8745, 0.4797], ["Sc", 0.1483, 0.0558, 0.9018], ["O", 0.9081, 0.2504, 0.8217], ["Sc", 0.2742, 0.9261, 0.8228], ["O", 0.2849, 0.4937, 0.5804], ["O", 0.959, 0.0781, 0.5085], ["O", 0.379, 0.5383, 0.7872], ["O", 0.8674, 0.5376, 0.6668], ["Sc", 0.2457, 0.2688, 0.8459], ["Sc", 0.7239, 0.1957, 0.812], ["Sc", 0.9156, 0.6303, 0.896], ["Sc", 0.4502, 0.1335, 0.7721], ["O", 0.1851, 0.5555, 0.7392], ["O", 0.926, 0.506, 0.5034], ["Sc", 0.7895, 0.802, 0.5535], ["O", 0.5834, 0.3922, 0.9252], ["O", 0.1344, 0.403, 0.8086], ["Sc", 0.9471, 0.0633, 0.8037], ["Sc", 0.4467, 0.8317, 0.5474], ["O", 0.7902, 0.9926, 0.6793], ["Sc", 0.8059, 0.7223, 0.8], ["O", 0.3811, 0.3794, 0.4783], ["O", 0.8355, 0.1416, 0.7517], ["O", 0.8003, 0.5764, 0.8381], ["O", 0.9168, 0.2286, 0.6592], ["O", 0.7807, 0.1128, 0.5919], ["O", 0.1255, 0.621, 0.4756], ["Sc", 0.4105, 0.2471, 0.6568], ["Sc", 0.6108, 0.763, 0.7258], ["O", 0.2604, 0.2682, 0.6221], ["Sc", 0.9527, 0.2676, 0.7225], ["O", 0.5871, 0.6191, 0.9827], ["O", 0.5461, 0.5573, 0.8605], ["Sc", 0.2142, 0.4505, 0.6442], ["O", 0.4405, 0.795, 0.9574], ["O", 0.9266, 0.2654, 0.9601], ["O", 0.7705, 0.6381, 0.5829], ["O", 0.8781, 0.8763, 0.9768], ["O", 0.9083, 0.4296, 0.8829], ["O", 0.5681, 0.4916, 0.5075], ["Sc", 0.2679, 0.6732, 0.594], ["Sc", 0.9357, 0.06, 0.637], ["Sc", 0.4496, 0.4664, 0.5637], ["O", 0.62, 0.7681, 0.7971], ["O", 0.7854, 0.7179, 0.7294], ["O", 0.2108, 0.7604, 0.7897], ["O", 0.624, 0.9376, 0.8952], ["O", 0.9869, 0.6282, 0.7866], ["O", 0.2865, 0.6239, 0.6598], ["Sc", 0.61, 0.6931, 0.6213], ["O", 0.6494, 0.3425, 0.8403], ["Sc", 0.4251, 0.4865, 0.9081], ["O", 0.3453, 0.9805, 0.7655], ["Sc", 0.459, 0.6774, 0.8247], ["Sc", 0.7026, 0.4748, 0.8835], ["Sc", 0.1969, 0.6986, 0.9086], ["Sc", 0.9607, 0.6781, 0.6284], ["Sc", 0.7229, 0.4799, 0.7086], ["O", 0.4229, 0.7381, 0.7296], ["O", 0.0754, 0.3976, 0.6913], ["O", 0.3058, 0.7378, 0.5147], ["O", 0.7883, 0.3752, 0.5819], ["Sc", 0.9381, 0.4455, 0.8169], ["O", 0.3347, 0.8628, 0.5963], ["O", 0.5984, 0.2348, 0.7603], ["O", 0.3798, 0.3657, 0.9772], ["Sc", 0.503, 0.3989, 0.803], ["O", 0.5145, 0.3438, 0.6056], ["O", 0.3508, 0.3929, 0.6938], ["O", 0.9185, 0.8741, 0.7776], ["Sc", 0.2146, 0.3629, 0.7451], ["O", 0.2713, 0.5567, 0.948], ["O", 0.0296, 0.7275, 0.6917], ["O", 0.8623, 0.8548, 0.6113], ["O", 0.4683, 0.9616, 0.5024], ["Sc", 0.1656, 0.1998, 0.5716], ["O", 0.0132, 0.2872, 0.5743]]}, "definitions": "The barrier for holes is the channel's valence edge less the insulator's, and that for electrons is the insulator's conduction edge less the channel's. By our own rule, the glass's valence edge passes over one filled level for every 20 anions, which in oxides usually puts it 0.2 to 0.7 eV under the highest, and with nitrogen can put it further. Its conduction edge passes over up to as many empty levels that are spread over fewer than ten atoms.", "run_times": ["r²SCAN and HSE06 on the channel's crystal in our DFT code (8 atoms): 120 s on 16 vCPUs (Intel Xeon).", "melt, quench and vibrations of the glass with PET-MAD, 6 runs (105 atoms): 959 to 2,937 s each on 4 vCPUs (AMD EPYC, Intel Xeon).", "r²SCAN relaxation of the glass in our DFT code, 6 runs (105 atoms): 75 to 466 s each on 16 vCPUs (AMD EPYC, Intel Xeon).", "levels of the glass in our DFT code, once with HSE06 and twice with dielectric-dependent PBE0, 6 runs (105 atoms): 253 to 497 s each on 16 vCPUs (AMD EPYC).", "melt and quench of the insulator on the channel with PET-MAD, 10 runs (224 atoms): 526 to 924 s each on 16 vCPUs (Intel Xeon).", "r²SCAN relaxation of the stack in our DFT code, 10 runs (224 atoms): 149 to 356 s each on 16 vCPUs (AMD EPYC)."]}